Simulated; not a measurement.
{"series": "Responses to fields and strains: HfO2 with 2n La on cation sites and n anion vacancies, in a cell of 32 formula units, as a (111) film at +2% strain", "what_changes": "the number n", "about": "These values are gathered from the members' own records, and the series may have further members that aren't given here. A pair of members is compared in the methods that have both. The methods disagree on it if two put it in opposite orders, each by more than any stated margin, and it's otherwise too close to tell if one is within that margin. Signs are counted likewise. A percentage is null where the mean size is within the margin. Agreement between methods doesn't show that they're right.", "quantities": [{"quantity": "the polar phase's static permittivity normal to the film", "methods_and_checks": ["DFT, for one domain at 0 K, from structures that the learned potential PET-MAD proposed. Each functional has its own relaxations. Against measurements, the static permittivity of stress-free cells in r²SCAN+rVV10 had errors of −31 to +145% (8 values) in HfO2 and its alloys and −11 to +27% (6 values) in ZrO2 and its alloys."], "members": [{"member": "n = 0 (Hf32O64)", "r²SCAN+rVV10": 21.5, "r²SCAN": 22.3, "PBEsol": 22.9, "LDA": 21.6}, {"member": "n = 1 (Hf30La2O63)", "r²SCAN+rVV10": 23.5, "r²SCAN": 24.5, "PBEsol": 25.1, "LDA": 23.8}, {"member": "n = 2 (Hf28La4O62)", "note": "No value in r²SCAN+rVV10. It distorted past our own limits for counting it as that phase, or changed its variant."}], "agreement": {"margin": 0.2, "all methods": {"on_each_member's_sign": {"agree": 2, "disagree": 0}, "on_each_pair's_order": {"agree": 1, "disagree": 0}}, "r²SCAN against r²SCAN+rVV10": {"on_each_member's_sign": {"agree": 2, "disagree": 0}, "on_each_pair's_order": {"agree": 1, "disagree": 0}, "mean_difference": 0.9, "mean_absolute_difference_as_percent_of_the_mean_size": 4.0, "mean_absolute_difference_in_changes_between_members_as_percent_of_their_mean_size": 10.0}, "PBEsol against r²SCAN+rVV10": {"on_each_member's_sign": {"agree": 2, "disagree": 0}, "on_each_pair's_order": {"agree": 1, "disagree": 0}, "mean_difference": 1.5, "mean_absolute_difference_as_percent_of_the_mean_size": 6.7, "mean_absolute_difference_in_changes_between_members_as_percent_of_their_mean_size": 10.0}, "LDA against r²SCAN+rVV10": {"on_each_member's_sign": {"agree": 2, "disagree": 0}, "on_each_pair's_order": {"agree": 1, "disagree": 0}, "mean_difference": 0.2, "mean_absolute_difference_as_percent_of_the_mean_size": 0.9, "mean_absolute_difference_in_changes_between_members_as_percent_of_their_mean_size": 10.0}}}, {"quantity": "the polar phase's e33, in C/m²", "methods_and_checks": ["DFT, for one domain at 0 K, from structures that the learned potential PET-MAD proposed. Each functional has its own relaxations. Signs are for an axis along the polarisation, as counted from the fluorite structure. This quantity wasn't checked against measurements in HfO2 or ZrO2."], "members": [{"member": "n = 0 (Hf32O64)", "r²SCAN+rVV10": -1.41, "r²SCAN": -1.45, "PBEsol": -1.36, "LDA": -1.36}, {"member": "n = 1 (Hf30La2O63)", "r²SCAN+rVV10": -1.56, "r²SCAN": -1.8, "PBEsol": -1.57, "LDA": -1.45}, {"member": "n = 2 (Hf28La4O62)", "note": "No value in r²SCAN+rVV10. It distorted past our own limits for counting it as that phase, or changed its variant."}], "agreement": {"margin": 0.015, "all methods": {"on_each_member's_sign": {"agree": 2, "disagree": 0}, "on_each_pair's_order": {"agree": 1, "disagree": 0}}, "r²SCAN against r²SCAN+rVV10": {"on_each_member's_sign": {"agree": 2, "disagree": 0}, "on_each_pair's_order": {"agree": 1, "disagree": 0}, "mean_difference": -0.14, "mean_absolute_difference_as_percent_of_the_mean_size": 9.4, "mean_absolute_difference_in_changes_between_members_as_percent_of_their_mean_size": 133.3}, "PBEsol against r²SCAN+rVV10": {"on_each_member's_sign": {"agree": 2, "disagree": 0}, "on_each_pair's_order": {"agree": 1, "disagree": 0}, "mean_difference": 0.02, "mean_absolute_difference_as_percent_of_the_mean_size": 2.0, "mean_absolute_difference_in_changes_between_members_as_percent_of_their_mean_size": 40.0}, "LDA against r²SCAN+rVV10": {"on_each_member's_sign": {"agree": 2, "disagree": 0}, "on_each_pair's_order": {"agree": 1, "disagree": 0}, "mean_difference": 0.08, "mean_absolute_difference_as_percent_of_the_mean_size": 5.4, "mean_absolute_difference_in_changes_between_members_as_percent_of_their_mean_size": 40.0}}}, {"quantity": "the polar phase's d33 with its plane clamped, in pm/V", "methods_and_checks": ["DFT, for one domain at 0 K, from structures that the learned potential PET-MAD proposed. Each functional has its own relaxations. Signs are for an axis along the polarisation, as counted from the fluorite structure. This quantity wasn't checked against measurements in HfO2 or ZrO2."], "members": [{"member": "n = 0 (Hf32O64)", "r²SCAN+rVV10": -1.06, "r²SCAN": -1.33, "PBEsol": -0.92, "LDA": -0.6}, {"member": "n = 1 (Hf30La2O63)", "r²SCAN+rVV10": -1.73, "r²SCAN": -2.01, "PBEsol": -1.15, "LDA": -0.6}, {"member": "n = 2 (Hf28La4O62)", "note": "No value in r²SCAN+rVV10. It distorted past our own limits for counting it as that phase, or changed its variant."}], "agreement": {"margin": 0.05, "all methods": {"on_each_member's_sign": {"agree": 2, "disagree": 0}, "on_each_pair's_order": {"agree": 0, "disagree": 0, "too_close_to_tell": 1}}, "r²SCAN against r²SCAN+rVV10": {"on_each_member's_sign": {"agree": 2, "disagree": 0}, "on_each_pair's_order": {"agree": 1, "disagree": 0}, "mean_difference": -0.275, "mean_absolute_difference_as_percent_of_the_mean_size": 19.7, "mean_absolute_difference_in_changes_between_members_as_percent_of_their_mean_size": 1.5}, "PBEsol against r²SCAN+rVV10": {"on_each_member's_sign": {"agree": 2, "disagree": 0}, "on_each_pair's_order": {"agree": 1, "disagree": 0}, "mean_difference": 0.36, "mean_absolute_difference_as_percent_of_the_mean_size": 25.8, "mean_absolute_difference_in_changes_between_members_as_percent_of_their_mean_size": 65.7}, "LDA against r²SCAN+rVV10": {"on_each_member's_sign": {"agree": 2, "disagree": 0}, "on_each_pair's_order": {"agree": 0, "disagree": 0, "too_close_to_tell": 1}, "mean_difference": 0.795, "mean_absolute_difference_as_percent_of_the_mean_size": 57.0, "mean_absolute_difference_in_changes_between_members_as_percent_of_their_mean_size": 100.0}}}, {"quantity": "the monoclinic phase's static permittivity normal to the film, with its long axis (when stress-free) at about 55° to the film's normal, its twofold axis at about 55° to the film's normal and the normal within its obtuse angle", "methods_and_checks": ["DFT, for one domain at 0 K, from structures that the learned potential PET-MAD proposed. Each functional has its own relaxations. Against measurements, the static permittivity of stress-free cells in r²SCAN+rVV10 had errors of −31 to +145% (8 values) in HfO2 and its alloys and −11 to +27% (6 values) in ZrO2 and its alloys."], "members": [{"member": "n = 0 (Hf32O64)", "r²SCAN+rVV10": 19.2, "r²SCAN": 19.6, "PBEsol": 20.1, "LDA": 19.2}, {"member": "n = 1 (Hf30La2O63)", "r²SCAN+rVV10": 19.8, "r²SCAN": 20.1, "PBEsol": 20.6, "LDA": 19.6}, {"member": "n = 2 (Hf28La4O62)", "r²SCAN+rVV10": 20.1, "r²SCAN": 20.5, "PBEsol": 20.9, "LDA": 19.9}], "agreement": {"margin": 0.2, "all methods": {"on_each_member's_sign": {"agree": 3, "disagree": 0}, "on_each_pair's_order": {"agree": 3, "disagree": 0}}, "r²SCAN against r²SCAN+rVV10": {"on_each_member's_sign": {"agree": 3, "disagree": 0}, "on_each_pair's_order": {"agree": 3, "disagree": 0}, "mean_difference": 0.367, "mean_absolute_difference_as_percent_of_the_mean_size": 1.9, "mean_absolute_difference_in_changes_between_members_as_percent_of_their_mean_size": 11.1}, "PBEsol against r²SCAN+rVV10": {"on_each_member's_sign": {"agree": 3, "disagree": 0}, "on_each_pair's_order": {"agree": 3, "disagree": 0}, "mean_difference": 0.833, "mean_absolute_difference_as_percent_of_the_mean_size": 4.2, "mean_absolute_difference_in_changes_between_members_as_percent_of_their_mean_size": 11.1}, "LDA against r²SCAN+rVV10": {"on_each_member's_sign": {"agree": 3, "disagree": 0}, "on_each_pair's_order": {"agree": 3, "disagree": 0}, "mean_difference": -0.133, "mean_absolute_difference_as_percent_of_the_mean_size": 0.7, "mean_absolute_difference_in_changes_between_members_as_percent_of_their_mean_size": 22.2}}}, {"quantity": "the tetragonal phase's static permittivity normal to the film, with its fourfold axis at about 55° to the film's normal", "methods_and_checks": ["DFT, for one domain at 0 K, from structures that the learned potential PET-MAD proposed. Each functional has its own relaxations. Against measurements, the static permittivity of stress-free cells in r²SCAN+rVV10 had errors of −31 to +145% (8 values) in HfO2 and its alloys and −11 to +27% (6 values) in ZrO2 and its alloys."], "members": [{"member": "n = 1 (Hf30La2O63)", "note": "In every method the tetragonal cell has distorted with the cell's own period, and only 15 to 27% of the Hf and Zr that could have eight bonds keep them. That can halve its permittivity.", "r²SCAN+rVV10": 23.9, "r²SCAN": 24.5, "PBEsol": 24.9, "LDA": 23.8}, {"member": "n = 2 (Hf28La4O62)", "note": "In every method the tetragonal cell has distorted with the cell's own period, and only 5 to 24% of the Hf and Zr that could have eight bonds keep them. That can halve its permittivity.", "r²SCAN+rVV10": 24.3, "r²SCAN": 23.5, "PBEsol": 26.7, "LDA": 24.8}], "agreement": {"margin": 0.2, "all methods": {"on_each_member's_sign": {"agree": 2, "disagree": 0}, "on_each_pair's_order": {"agree": 0, "disagree": 1}}, "r²SCAN against r²SCAN+rVV10": {"on_each_member's_sign": {"agree": 2, "disagree": 0}, "on_each_pair's_order": {"agree": 0, "disagree": 1}, "mean_difference": -0.1, "mean_absolute_difference_as_percent_of_the_mean_size": 2.9, "mean_absolute_difference_in_changes_between_members_as_percent_of_their_mean_size": 350.0}, "PBEsol against r²SCAN+rVV10": {"on_each_member's_sign": {"agree": 2, "disagree": 0}, "on_each_pair's_order": {"agree": 1, "disagree": 0}, "mean_difference": 1.7, "mean_absolute_difference_as_percent_of_the_mean_size": 7.1, "mean_absolute_difference_in_changes_between_members_as_percent_of_their_mean_size": 350.0}, "LDA against r²SCAN+rVV10": {"on_each_member's_sign": {"agree": 2, "disagree": 0}, "on_each_pair's_order": {"agree": 1, "disagree": 0}, "mean_difference": 0.2, "mean_absolute_difference_as_percent_of_the_mean_size": 1.2, "mean_absolute_difference_in_changes_between_members_as_percent_of_their_mean_size": 150.0}}}]}